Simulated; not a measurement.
{"formula": "Sc4HfZn5", "space_group": "P4/mmm", "property": "plasma frequency and Fermi velocity", "method": {"name": "r²SCAN", "program": "The DFT code and BoltzTraP2 26.3.1", "known_error": "In our tests on 28 metals, its plasma frequencies missed the measured ones by 13% in the median and were mostly too high, most of all in the magnets Fe and FeSn, at 1.7 and 2.6 times the measured."}, "notes": ["BoltzTraP2 interpolated the bands from 304 irreducible k-points. The sums over the Fermi surface are at 300 K, without spin–orbit coupling. The plasma frequency is Drude's, unscreened. All electrons are taken to have one mean free path λ, which isn't calculated. Correlations that make electrons heavier are left out."], "values": {"plasma_frequency_eV": 3.44, "rms_fermi_velocity_1e5_m_per_s": 3.44, "resistivity_times_mean_free_path_1e-16_ohm_m2": 16.0, "lowest_plasma_frequency_eV": 2.5, "highest_plasma_frequency_eV": 3.82, "resistivity_times_mean_free_path_along_best_axis_1e-16_ohm_m2": 12.9, "resistivity_times_mean_free_path_along_worst_axis_1e-16_ohm_m2": 30.5}, "structure": {"cell": {"a": 3.312, "c": 16.667}, "sites": [["Sc", "2g", 0, 0, 0.1982], ["Sc", "2g", 0, 0, 0.3994], ["Hf", "1a", 0, 0, 0], ["Zn", "1d", 0.5, 0.5, 0.5], ["Zn", "2h", 0.5, 0.5, 0.0981], ["Zn", "2h", 0.5, 0.5, 0.2979]], "relaxed_in": "r²SCAN", "starting_structure": "a calculated one from the Alexandria database"}, "ground_state": {"method": "r²SCAN", "program": "dft", "energy_above_hull_meV_per_atom": 10, "magnetic_order": "none"}, "notes_on_the_results": {"notes": ["The plasma frequency is 3.82 eV in the ab plane and 2.50 along c, with a root mean square of 3.44. On their own k-mesh, these sums have 0.70 states per eV and atom at the Fermi level.", "The resistivity times λ is 12.9 × 10⁻¹⁶ Ω m² in the ab plane and 30.5 along c, with a harmonic mean of 16.0."]}, "run_times": {"this_property": ["r²SCAN single point with band energies (10 atoms, 288 k-points, bands at 56 k-points): 18 s on 4 vCPUs (AMD EPYC).", "r²SCAN single point with band energies, 4 runs (10 atoms, 288 k-points): from 11 s (bands at 128 k-points) to 29 s (bands at 320 k-points) on 16 vCPUs, summing to 71 s.", "BoltzTraP2, band interpolation and Boltzmann transport, 3 runs (10 atoms, 9 bands): from 3 s (56 irreducible k-points) to 5 s (304 irreducible k-points) on 4 vCPUs (AMD EPYC), summing to 12 s.", "Together these used 21 vCPU-minutes."]}}